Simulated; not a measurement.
{"series": "Ions by the loss of NHMe from SiFₙ(NHMe), in the gas", "what_changes": "the number of F ligands, n", "about": "These values are gathered from the members' own records, and the series may have further members that aren't given here. A pair of members is compared in the methods that have both. The methods disagree on it if two put it in opposite orders, each by more than any stated margin, and it's otherwise too close to tell if one is within that margin. Signs are counted likewise. A percentage is null where the mean size is within the margin. Agreement between methods doesn't show that they're right.", "quantities": [{"quantity": "the threshold at 0 K of dissociative attachment, with the electron on what is lost, in eV", "methods_and_checks": ["A threshold is the least energy that an electron has to bring for the parts at rest, with no barrier or resonance calculated, and a negative one means that the step gives out energy. Single points in PySCF, in a triple-zeta basis with diffuse functions (quadruple zeta for CCSD(T)), on ωB97X-D3(BJ) structures, with a shared spin–orbit shift and, unless the value is vertical, zero-point energy. A member may never have been made. Each ion has the lowest form that any start reached. Other isomers weren't searched for, and may lie lower. Thresholds of attachment aren't checked against measurements."], "members": [{"member": "e⁻ + Si(NHMe) → Si + NHMe⁻", "ωB97M-V": 3.8, "PBE0-D3(BJ)": 3.83, "r²SCAN-D4": 3.79, "B2GP-PLYP-D3(BJ)": 3.79, "CCSD(T)": 3.72}, {"member": "e⁻ + SiF(NHMe) → SiF + NHMe⁻", "ωB97M-V": 4.05, "PBE0-D3(BJ)": 3.99, "r²SCAN-D4": 3.96, "B2GP-PLYP-D3(BJ)": 4.01, "CCSD(T)": 3.99}, {"member": "e⁻ + SiF2(NHMe) → SiF2 + NHMe⁻", "ωB97M-V": 1.71, "PBE0-D3(BJ)": 2.09, "r²SCAN-D4": 2.17, "B2GP-PLYP-D3(BJ)": 1.97, "CCSD(T)": 1.84}, {"member": "e⁻ + SiF3(NHMe) → SiF3 + NHMe⁻", "ωB97M-V": 4.47, "PBE0-D3(BJ)": 4.32, "r²SCAN-D4": 4.21, "B2GP-PLYP-D3(BJ)": 4.4, "CCSD(T)": 4.41}], "agreement": {"margin": 0.05, "all methods": {"on_each_member's_sign": {"agree": 4, "disagree": 0}, "on_each_pair's_order": {"agree": 6, "disagree": 0}}, "PBE0-D3(BJ) against ωB97M-V": {"on_each_member's_sign": {"agree": 4, "disagree": 0}, "on_each_pair's_order": {"agree": 6, "disagree": 0}, "mean_difference": 0.05, "mean_absolute_difference_as_percent_of_the_mean_size": 4.4, "mean_absolute_difference_in_changes_between_members_as_percent_of_their_mean_size": 19.7}, "r²SCAN-D4 against ωB97M-V": {"on_each_member's_sign": {"agree": 4, "disagree": 0}, "on_each_pair's_order": {"agree": 6, "disagree": 0}, "mean_difference": 0.025, "mean_absolute_difference_as_percent_of_the_mean_size": 5.8, "mean_absolute_difference_in_changes_between_members_as_percent_of_their_mean_size": 26.3}, "B2GP-PLYP-D3(BJ) against ωB97M-V": {"on_each_member's_sign": {"agree": 4, "disagree": 0}, "on_each_pair's_order": {"agree": 6, "disagree": 0}, "mean_difference": 0.035, "mean_absolute_difference_as_percent_of_the_mean_size": 2.7, "mean_absolute_difference_in_changes_between_members_as_percent_of_their_mean_size": 12.0}, "CCSD(T) against ωB97M-V": {"on_each_member's_sign": {"agree": 4, "disagree": 0}, "on_each_pair's_order": {"agree": 6, "disagree": 0}, "mean_difference": -0.0175, "mean_absolute_difference_as_percent_of_the_mean_size": 2.4, "mean_absolute_difference_in_changes_between_members_as_percent_of_their_mean_size": 7.4}}}, {"quantity": "the threshold at 0 K of dissociative ionisation, in eV", "methods_and_checks": ["A threshold is the least energy that an electron has to bring for the parts at rest, with no barrier or resonance calculated, and a negative one means that the step gives out energy. Single points in PySCF, in a triple-zeta basis with diffuse functions (quadruple zeta for CCSD(T)), on ωB97X-D3(BJ) structures, with a shared spin–orbit shift and, unless the value is vertical, zero-point energy. A member may never have been made. Each ion has the lowest form that any start reached. Other isomers weren't searched for, and may lie lower. The check that follows covers only the members that are marked as within it. On 16 measured thresholds of dissociative ionisation (of halomethanes, three hydrides and three carbonyls), ωB97M-V is off by a mean of 0.25 eV (2.1%), which passes the limit of 3% that was set beforehand, as do its trends."], "members": [{"member": "e⁻ + Si(NHMe) → Si⁺ + NHMe + 2 e⁻", "ωB97M-V": 12.08, "PBE0-D3(BJ)": 12.3, "r²SCAN-D4": 12.34, "B2GP-PLYP-D3(BJ)": 12.15, "CCSD(T)": 12.27}, {"member": "e⁻ + SiF(NHMe) → SiF⁺ + NHMe + 2 e⁻", "ωB97M-V": 11.6, "PBE0-D3(BJ)": 11.78, "r²SCAN-D4": 11.77, "B2GP-PLYP-D3(BJ)": 11.71, "CCSD(T)": 11.78}, {"member": "e⁻ + SiF2(NHMe) → SiF2⁺ + NHMe + 2 e⁻", "ωB97M-V": 12.88, "PBE0-D3(BJ)": 12.97, "r²SCAN-D4": 12.87, "B2GP-PLYP-D3(BJ)": 12.96, "CCSD(T)": 13.04}, {"member": "e⁻ + SiF3(NHMe) → SiF3⁺ + NHMe + 2 e⁻", "ωB97M-V": 13.86, "PBE0-D3(BJ)": 13.83, "r²SCAN-D4": 13.71, "B2GP-PLYP-D3(BJ)": 13.87, "CCSD(T)": 13.93}], "agreement": {"margin": 0.05, "all methods": {"on_each_member's_sign": {"agree": 4, "disagree": 0}, "on_each_pair's_order": {"agree": 6, "disagree": 0}}, "PBE0-D3(BJ) against ωB97M-V": {"on_each_member's_sign": {"agree": 4, "disagree": 0}, "on_each_pair's_order": {"agree": 6, "disagree": 0}, "mean_difference": 0.115, "mean_absolute_difference_as_percent_of_the_mean_size": 1.0, "mean_absolute_difference_in_changes_between_members_as_percent_of_their_mean_size": 11.1}, "r²SCAN-D4 against ωB97M-V": {"on_each_member's_sign": {"agree": 4, "disagree": 0}, "on_each_pair's_order": {"agree": 6, "disagree": 0}, "mean_difference": 0.0675, "mean_absolute_difference_as_percent_of_the_mean_size": 1.2, "mean_absolute_difference_in_changes_between_members_as_percent_of_their_mean_size": 18.6}, "B2GP-PLYP-D3(BJ) against ωB97M-V": {"on_each_member's_sign": {"agree": 4, "disagree": 0}, "on_each_pair's_order": {"agree": 6, "disagree": 0}, "mean_difference": 0.0675, "mean_absolute_difference_as_percent_of_the_mean_size": 0.5, "mean_absolute_difference_in_changes_between_members_as_percent_of_their_mean_size": 4.1}, "CCSD(T) against ωB97M-V": {"on_each_member's_sign": {"agree": 4, "disagree": 0}, "on_each_pair's_order": {"agree": 6, "disagree": 0}, "mean_difference": 0.15, "mean_absolute_difference_as_percent_of_the_mean_size": 1.2, "mean_absolute_difference_in_changes_between_members_as_percent_of_their_mean_size": 5.0}}}, {"quantity": "the threshold at 0 K of dissociative attachment, with the electron on what remains, in eV", "methods_and_checks": ["A threshold is the least energy that an electron has to bring for the parts at rest, with no barrier or resonance calculated, and a negative one means that the step gives out energy. Single points in PySCF, in a triple-zeta basis with diffuse functions (quadruple zeta for CCSD(T)), on ωB97X-D3(BJ) structures, with a shared spin–orbit shift and, unless the value is vertical, zero-point energy. A member may never have been made. Each ion has the lowest form that any start reached. Other isomers weren't searched for, and may lie lower. Thresholds of attachment aren't checked against measurements."], "members": [{"member": "e⁻ + Si(NHMe) → Si⁻ + NHMe", "ωB97M-V": 2.91, "PBE0-D3(BJ)": 2.66, "r²SCAN-D4": 2.52, "B2GP-PLYP-D3(BJ)": 2.9, "CCSD(T)": 2.75}, {"member": "e⁻ + SiF(NHMe) → SiF⁻ + NHMe", "ωB97M-V": 3.7, "PBE0-D3(BJ)": 3.31, "r²SCAN-D4": 3.18, "B2GP-PLYP-D3(BJ)": 3.61, "CCSD(T)": 3.59}, {"member": "e⁻ + SiF2(NHMe) → SiF2⁻ + NHMe", "ωB97M-V": 1.89, "PBE0-D3(BJ)": 1.91, "r²SCAN-D4": 1.92, "B2GP-PLYP-D3(BJ)": 2.06, "CCSD(T)": 2.02}, {"member": "e⁻ + SiF3(NHMe) → SiF3⁻ + NHMe", "ωB97M-V": 2.31, "PBE0-D3(BJ)": 2.3, "r²SCAN-D4": 2.3, "B2GP-PLYP-D3(BJ)": 2.45, "CCSD(T)": 2.47}], "agreement": {"margin": 0.05, "all methods": {"on_each_member's_sign": {"agree": 4, "disagree": 0}, "on_each_pair's_order": {"agree": 6, "disagree": 0}}, "PBE0-D3(BJ) against ωB97M-V": {"on_each_member's_sign": {"agree": 4, "disagree": 0}, "on_each_pair's_order": {"agree": 6, "disagree": 0}, "mean_difference": -0.158, "mean_absolute_difference_as_percent_of_the_mean_size": 6.2, "mean_absolute_difference_in_changes_between_members_as_percent_of_their_mean_size": 24.4}, "r²SCAN-D4 against ωB97M-V": {"on_each_member's_sign": {"agree": 4, "disagree": 0}, "on_each_pair's_order": {"agree": 6, "disagree": 0}, "mean_difference": -0.223, "mean_absolute_difference_as_percent_of_the_mean_size": 8.8, "mean_absolute_difference_in_changes_between_members_as_percent_of_their_mean_size": 33.7}, "B2GP-PLYP-D3(BJ) against ωB97M-V": {"on_each_member's_sign": {"agree": 4, "disagree": 0}, "on_each_pair's_order": {"agree": 6, "disagree": 0}, "mean_difference": 0.0525, "mean_absolute_difference_as_percent_of_the_mean_size": 3.8, "mean_absolute_difference_in_changes_between_members_as_percent_of_their_mean_size": 15.4}, "CCSD(T) against ωB97M-V": {"on_each_member's_sign": {"agree": 4, "disagree": 0}, "on_each_pair's_order": {"agree": 6, "disagree": 0}, "mean_difference": 0.005, "mean_absolute_difference_as_percent_of_the_mean_size": 5.2, "mean_absolute_difference_in_changes_between_members_as_percent_of_their_mean_size": 19.9}}}]}